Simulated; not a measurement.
{"series": "CHCHCHCCHO*, on the clean faces of conductors", "what_changes": "the face", "about": "These values are gathered from the members' own records, and the series may have further members that aren't given here. A pair of members is compared in the methods that have both. The methods disagree on it if two put it in opposite orders, each by more than any stated margin, and it's otherwise too close to tell if one is within that margin. Signs are counted likewise. A percentage is null where the mean size is within the margin. Agreement between methods doesn't show that they're right.", "quantities": [{"quantity": "the energy of 5 CH4(g) + H2O(g) → CHCHCHCCHO* + 9 H2(g), in eV", "methods_and_checks": ["Plane-wave PAW DFT. rev-vdW-DF2 made the structures and vibrations, from starts that learned potentials proposed, and r²SCAN+rVV10, optB88-vdW and RPBE are single points on those structures. optB88-vdW is close kin to rev-vdW-DF2, so their agreement shows little, and RPBE has no dispersion, so it binds large fragments too weakly. A star marks what is adsorbed. Each fragment is alone in its cell on a clean face, where a film that grows is crowded and rough. Energies are electronic, with no zero-point energy unless they say so. Against 9 binding energies of H, O and small molecules on Ru, Rh and Ir, derived from measurements, the mean absolute error was 0.33 eV (29% of the mean size) in rev-vdW-DF2, 0.49 (43%) in r²SCAN+rVV10, 0.33 (29%) in optB88-vdW and 0.29 (25%) in RPBE. In rev-vdW-DF2, all of them were too strong. RPBE's error is mostly that of NH₃ and two alkanes, which it binds too weakly or not at all. In rev-vdW-DF2, 7 differences between them of over 0.2 eV (0.61 on average) were 25% off, and 100% had the right sign. So rev-vdW-DF2 missed our pass mark (0.2 eV and 25%, with differences under 50% off and 85% right in sign). Trends between faces are barely tested. No measured case had a halogen, a precursor or a large ligand, or was on Mo or a compound."], "members": [{"member": "Cu(111)", "rev-vdW-DF2": 7.37, "r²SCAN+rVV10": 7.79, "optB88-vdW": 7.25, "RPBE": 9.21}, {"member": "Ir(111)", "rev-vdW-DF2": 4.71, "r²SCAN+rVV10": 5.17, "optB88-vdW": 4.79, "RPBE": 6.9}], "agreement": {"margin": 0.05, "all methods but RPBE": {"on_each_member's_sign": {"agree": 2, "disagree": 0}, "on_each_pair's_order": {"agree": 1, "disagree": 0}}, "all methods": {"on_each_member's_sign": {"agree": 2, "disagree": 0}, "on_each_pair's_order": {"agree": 1, "disagree": 0}}, "r²SCAN+rVV10 against rev-vdW-DF2": {"on_each_member's_sign": {"agree": 2, "disagree": 0}, "on_each_pair's_order": {"agree": 1, "disagree": 0}, "mean_difference": 0.44, "mean_absolute_difference_as_percent_of_the_mean_size": 7.3, "mean_absolute_difference_in_changes_between_members_as_percent_of_their_mean_size": 1.5}, "optB88-vdW against rev-vdW-DF2": {"on_each_member's_sign": {"agree": 2, "disagree": 0}, "on_each_pair's_order": {"agree": 1, "disagree": 0}, "mean_difference": -0.02, "mean_absolute_difference_as_percent_of_the_mean_size": 1.7, "mean_absolute_difference_in_changes_between_members_as_percent_of_their_mean_size": 7.5}, "RPBE against rev-vdW-DF2": {"on_each_member's_sign": {"agree": 2, "disagree": 0}, "on_each_pair's_order": {"agree": 1, "disagree": 0}, "mean_difference": 2.02, "mean_absolute_difference_as_percent_of_the_mean_size": 33.4, "mean_absolute_difference_in_changes_between_members_as_percent_of_their_mean_size": 13.2}}}]}